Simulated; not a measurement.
{"formula": "MoPd4Pt4", "space_group": "I4/mmm", "property": "plasma frequency and Fermi velocity", "method": {"name": "r²SCAN", "program": "The DFT code and BoltzTraP2 26.3.1", "known_error": "In our tests on 28 metals, its plasma frequencies missed the measured ones by 13% in the median and were mostly too high, most of all in the magnets Fe and FeSn, at 1.7 and 2.6 times the measured."}, "notes": ["BoltzTraP2 interpolated the bands from 357 irreducible k-points. The sums over the Fermi surface are at 300 K, without spin–orbit coupling. The plasma frequency is Drude's, unscreened. All electrons are taken to have one mean free path λ, which isn't calculated. Correlations that make electrons heavier are left out."], "structure": {"cell": {"a": 8.318, "c": 3.902}, "sites": [["Mo", "2a", 0, 0, 0], ["Pd", "8h", 0.3383, 0.3383, 0], ["Pt", "8i", 0.3279, 0, 0]], "relaxed_in": "r²SCAN", "starting_structure": "a calculated one, made by putting other elements into a structure from the Materials Project or the Crystallography Open Database and relaxing it with the learned potential PET-OMat"}, "values": {"plasma_frequency_eV": 4.71, "rms_fermi_velocity_1e5_m_per_s": 4.11, "resistivity_times_mean_free_path_1e-16_ohm_m2": 10.1, "lowest_plasma_frequency_eV": 4.48, "highest_plasma_frequency_eV": 5.15, "resistivity_times_mean_free_path_along_best_axis_1e-16_ohm_m2": 8.22, "resistivity_times_mean_free_path_along_worst_axis_1e-16_ohm_m2": 11.3}, "ground_state": {"method": "r²SCAN", "program": "dft", "energy_above_hull_meV_per_atom": 9, "magnetic_order": "none"}, "notes_on_the_results": {"notes": ["The plasma frequency is 4.48 eV in the ab plane and 5.15 along c, with a root mean square of 4.71. On their own k-mesh, these sums have 0.76 states per eV and atom at the Fermi level.", "The resistivity times λ is 11.3 × 10⁻¹⁶ Ω m² in the ab plane and 8.22 along c, with a harmonic mean of 10.1.", "The remaining notes are on the crystal's structure and ground state.", "Another structure of this formula, one from Alexandria in space group I4/mmm too but with its atoms arranged differently, lies 8 meV per atom below the crystal."]}, "run_times": {"this_property": ["r²SCAN single point with band energies (9 atoms, 320 k-points, bands at 78 k-points): 17 s on 4 vCPUs (AMD EPYC).", "r²SCAN single point with band energies, 4 runs (9 atoms, 320 k-points): from 10 s (bands at 159 k-points) to 18 s (bands at 320 k-points) on 16 vCPUs (AMD EPYC), summing to 58 s.", "BoltzTraP2, band interpolation and Boltzmann transport, 3 runs (9 atoms, 9 bands): from 4 s (78 irreducible k-points) to 7 s (357 irreducible k-points) on 4 vCPUs (Intel Xeon), summing to 17 s.", "Together these used 18 vCPU-minutes."]}}